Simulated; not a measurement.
{"formula": "Ag2NiF4", "space_group": "Pbam", "property": "electric field gradients and quadrupole couplings", "method": {"name": "r²SCAN+U (U = 2.4 eV on Ni)", "program": "our DFT code", "known_error": "In our tests on 74 crystals, none a known magnet or with a U, 83 quadrupole couplings lay typically 10% from the measured ones, but small ones can be far off, and in four salts with nearly degenerate d orbitals Fe's Mössbauer splittings were mostly 1.6 to 3 times too large."}, "notes": ["The gradients are for atoms at rest. Vzz is the tensor's principal value of largest size. A coupling is the size of eQVzz/h, for the isotope's tabulated quadrupole moment Q (Stone, IAEA, INDC(NDS)-0833, 2021). A site's number counts its element's sites in the structure's order.", "The gradient at Ni is less sure than the known error says. In our repeats of gradients over 0.3 × 10²¹ V/m² that passed our other checks, our DFT code's and VASP's sizes differed by over a quarter at 17 of 48 sites of Ni and 12 of 44 of Ir, against 4% of all others.", "The gradients are those of the magnetic state, whose order, uneven filling of the orbitals or slight distortion can give a site a gradient or an asymmetry that the structure's symmetry forbids. Where it makes a site's atoms differ, the largest is given. An NQR line leaves out the hyperfine field of that order, which would split it.", "The remaining notes are on the crystal's structure and ground state.", "In our tests on five chlorides and bromides, the gap in r²SCAN with a U was up to 1.5 eV too narrow. We have tested no fluoride, whose gap may be several eV too narrow.", "r²SCAN+U can choose the wrong magnetic order, or give one to a crystal that really has none."], "caution": "The crystal's structure or ground state is in some doubt; see the notes after the results.", "values": {"sites": {"Ag": {"Vzz_1e21_V_per_m2": -5.92, "asymmetry": 0.05}, "Ni": {"Vzz_1e21_V_per_m2": -3.06, "asymmetry": 0.17, "Vzz_axis": "towards a neighbouring F", "isotope": "61Ni", "quadrupole_coupling_size_MHz": 12.0, "highest_NQR_line_MHz": 6.02}, "F1": {"Vzz_1e21_V_per_m2": -5.68, "asymmetry": 0.23}, "F2": {"Vzz_1e21_V_per_m2": -3.48, "asymmetry": 0.48}}}, "structure": {"cell": {"a": 6.213, "b": 9.48, "c": 3.064}, "sites": [["Ag", "4g", 0.0433, 0.3444, 0], ["Ni", "2b", 0, 0, 0.5], ["F", "4g", 0.1891, 0.0647, 0], ["F", "4h", 0.1548, 0.8177, 0.5]], "relaxed_in": "r²SCAN+U (U = 2.4 eV on Ni)", "starting_structure": "a calculated one from the Alexandria database"}, "ground_state": {"method": "r²SCAN+U", "program": "our DFT code", "energy_above_hull_meV_per_atom": 1, "magnetic_order": "antiferromagnetic", "kind_of_order_is_decided_in_this_method": false}, "notes_on_the_results": {"notes": ["By Löwdin's projections, Ni's d orbitals hold 8.20 electrons, and dxy + dx²−y² − (dxz + dyz)/2 − dz² is −0.02, with z along the axis of Vzz. These counts move charge from anions to cations, so they compare only between sites with like neighbours, and to about 0.03 electron. A positive imbalance makes Vzz more positive, but uneven p orbitals, which aren't counted, often outweigh it.", "The remaining notes are on the crystal's structure and ground state.", "The magnetic order is undecided, since the lowest states are too close to rank with confidence."]}, "run_times": {"this_property": ["Our DFT code, r²SCAN+U single point with electric field gradients (14 atoms, 216 k-points, spin-polarised): 26 s on 16 vCPUs (AMD EPYC).", "Our DFT code, r²SCAN+U single point (14 atoms, 216 k-points, spin-polarised): 26 s on 16 vCPUs (AMD EPYC).", "Together these used 14 vCPU-minutes."]}}